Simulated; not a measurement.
{"formula": "La2IrPt3Ge4", "space_group": "P-4m2", "property": "orbital make-up of the electronic states", "method": {"name": "r²SCAN, with Löwdin's projections of the states", "program": "our DFT code", "known_error": "In our tests on 61 crystals, our DFT code and VASP agreed within 0.05 eV on a centre and 1 point on a share nine times in ten, but another choice of orbitals often changes a share by 10 to 60% of itself, and typically moves a centre by 0.1 eV, or by 0.3 for an early metal's d and 0.7 for a metal's p."}, "notes": ["Our DFT code projects the states on free atoms' orbitals, made orthogonal by Löwdin's method, and our own script averages over energy, so counts and shares are approximate.", "A shell's centre is the mean energy of the middle 80% of its filled states, over all its element's atoms, and its marks are the means around their 10% and 90% points. Its count includes its share of the bonds, so a formally empty shell has one too.", "Energies are from the Fermi level, and states are counted down to −12 eV, or −17 for La 5d, Ge 4s and Ge 4p. A shell may have gaps between its marks, so its centre is a mean and needn't be a level. Weight in a distant band can pull a mark far out, and the centre too.", "Densities of states are of both spins, and are converged to about 5%, except beside narrow peaks and in dips. Those at the Fermi level are averaged over about 0.1 eV, so beside a steep edge they take in its tail.", "The rest of the states lies in shells that aren't named, such as most elements' outer s, or in no orbital, as between the atoms. Most metals' empty p shells aren't projected on, so their neighbours' counts and shares take in part of that weight.", "The d shell of La is wide enough to take in part of the neighbours' states, so its weight in the filled states and at the Fermi level can be too high.", "The f shell of La is empty in the free atom, so its count is mixed in from other states, and its weight in the filled states and at the Fermi level depends much on the projection.", "These states are calculated without spin–orbit coupling, which would split Ir 5d and Pt 5d."], "caution": "The crystal's structure or ground state is in some doubt; see the notes after the results.", "structure": {"cell": {"a": 4.328, "c": 10.245}, "sites": [["La", "2g", 0, 0.5, 0.2547], ["Ir", "1a", 0, 0, 0], ["Pt", "1b", 0.5, 0.5, 0], ["Pt", "2g", 0, 0.5, 0.6262], ["Ge", "1c", 0.5, 0.5, 0.5], ["Ge", "1d", 0, 0, 0.5], ["Ge", "2g", 0, 0.5, 0.8703]], "relaxed_in": "r²SCAN", "starting_structure": "a calculated one from the Alexandria database"}, "values": {"filled_shells": {"La 5d": {"electrons_per_atom": 2.2, "centre_eV": -2.93, "lower_mark_eV": -8.3, "upper_mark_eV": -0.4}, "La 4f": {"electrons_per_atom": 0.2, "centre_eV": -2.26, "lower_mark_eV": -5.7, "upper_mark_eV": -0.3}, "Ir 5d": {"electrons_per_atom": 8.0, "centre_eV": -3.05, "lower_mark_eV": -5.3, "upper_mark_eV": -1.3}, "Pt 5d": {"electrons_per_atom": 8.9, "centre_eV": -4.14, "lower_mark_eV": -6.0, "upper_mark_eV": -2.2}, "Ge 4s": {"electrons_per_atom": 1.4, "centre_eV": -9.31, "lower_mark_eV": -11.1, "upper_mark_eV": -2.9}, "Ge 4p": {"electrons_per_atom": 2.8, "centre_eV": -3.94, "lower_mark_eV": -6.7, "upper_mark_eV": -0.8}}, "states_at_the_fermi_level_per_eV_per_atom": 0.58, "mean_states_per_eV_per_atom_in_ranges_from_the_fermi_level": {"−1.5 to 0 eV": 0.46, "−0.3 to 0 eV": 0.48, "0 to 0.3 eV": 0.62, "0 to 1.5 eV": 0.43}, "shares_at_the_fermi_level_percent": {"La 5d": 25, "Ge 4p": 24, "Pt 5d": 19, "Ir 5d": 18, "Ge 4s": 4, "La 4f": 3, "the rest": 7}, "states_at_the_fermi_level_per_eV_per_atom_of_its_element": {"La 5d": 0.73, "La 4f": 0.1, "Ir 5d": 1.03, "Pt 5d": 0.36, "Ge 4s": 0.061, "Ge 4p": 0.36}}, "ground_state": {"method": "r²SCAN", "program": "our DFT code", "energy_above_hull_meV_per_atom": 28, "magnetic_order": "ferromagnetic", "kind_of_order_is_decided_in_this_method": false}, "notes_on_the_results": {"notes": ["Within 1.5 eV of the Fermi level the density of states, per eV and atom and averaged over about 0.1 eV, is highest (0.63) at +0.10 eV. Within 1.5 eV of the Fermi level it is lowest (0.28) at +0.90 eV.", "The remaining notes are on the crystal's structure and ground state.", "The magnetic order is undecided, since the lowest states are too close to rank with confidence. DFT often gives a metal weak moments that the real one lacks, so this one's may not be real.", "Spin–orbit coupling takes the ground state's largest spin moment from 0.18 to 0.12 μB."]}, "run_times": {"this_property": ["Our DFT code, r²SCAN single point with density of states, 2 runs (10 atoms, 1,575-point k-mesh for the density of states, spin-polarised): 80 s (256 k-points) and 2.3 min (1,014 k-points) on 16 vCPUs (AMD EPYC)."]}}